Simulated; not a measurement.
{"formula": "AgInTeS4", "space_group": "Imma", "property": "effective masses", "method": {"name": "r²SCAN without spin–orbit coupling or phonons, as the bare bands' conductivity masses, averaged over each edge's carriers at 300 K", "program": "The DFT code and BoltzTraP2 26.3.1", "known_error": "In our tests against HSE06 with spin–orbit coupling, r²SCAN's mean masses were 8% off for the electrons of 12 semiconductors and 13% off for the holes of nine, which were mostly too light."}, "notes": ["A carrier's mass is the harmonic mean over directions.", "The distance to the next band is the least at one k-point, among the states within 0.1 eV of the edge.", "Spin–orbit coupling on its heavy atoms can change the masses markedly.", "Coordinates of k are in the reciprocal axes of the conventional cell.", "The remaining notes are on the crystal's structure and ground state.", "r²SCAN puts Cu's and Ag's filled d levels too high, so such a compound's gap is typically 0.6 to 1.1 eV too narrow, and can close."], "structure": {"cell": {"a": 7.687, "b": 7.766, "c": 11.108}, "sites": [["Ag", "4e", 0, 0.25, 0.6361], ["In", "4c", 0.25, 0.25, 0.25], ["Te", "4a", 0, 0, 0], ["S", "8h", 0, 0.0213, 0.2416], ["S", "8i", 0.2429, 0.25, 0.0088]], "relaxed_in": "r²SCAN", "starting_structure": "a calculated one from the Alexandria database"}, "values": {"electron_mass_mₑ": 0.29, "electron_masses_by_direction_mₑ": {"along b": 0.17, "along c": 0.42, "along a": 0.48}, "electron_density_of_states_mass_mₑ": 0.51, "effective_density_of_conduction_states_at_300_K_per_cm3": 9.1e+18, "conduction_bottom_at": "zone-boundary point k = (0.5, 0, 0.5)", "distance_to_the_next_conduction_band_eV": 1.06, "hole_mass_mₑ": 1.6, "hole_masses_by_direction_mₑ": {"along b": 0.84, "along a": 2.3, "along c": 3.6}, "hole_density_of_states_mass_mₑ": 6.8, "effective_density_of_valence_states_at_300_K_per_cm3": 4.5e+20, "valence_top_at": "near k = (0.63, 0.3, 0)", "distance_to_the_next_valence_band_eV": 0.0}, "ground_state": {"method": "r²SCAN", "program": "dft", "energy_above_hull_meV_per_atom": 35, "magnetic_order": "none"}, "run_times": {"this_property": ["r²SCAN single point with band energies, 6 runs (14 atoms, 72 k-points): from 9 s (bands at 38 k-points) to 26 s (bands at 320 k-points) on 16 vCPUs (AMD EPYC), summing to 1.8 min.", "r²SCAN single point with band energies (14 atoms, 72 k-points, bands at 1 k-point): 13 s on 4 vCPUs (AMD EPYC).", "BoltzTraP2, band interpolation and Boltzmann transport (14 atoms, 4 bands, 747 irreducible k-points): 25 s on 4 vCPUs (AMD EPYC).", "Together these used 31 vCPU-minutes."]}}